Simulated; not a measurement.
{"property": "cleavage", "host": "ZrN", "host_structure": "rock-salt", "plane": "(2 1 0)", "series": ["The cleavage of rock-salt ZrN", "The cleavage of rock-salt crystals on (2 1 0)"], "definition": "The work of separation is the energy to part the crystal at a cut, per unit area, and so is the sum of the two new faces' energies. The rigid one moves the two sides apart with no atom relaxed, and the traction is its slope with the opening. The cut is the one with the lowest relaxed work that was found in the plane's own cell, and the lowest work also counts any wider cell that was searched. Griffith's toughness is the stress intensity at which a sharp mode-I crack on this plane releases the lowest work, by anisotropic elasticity in plane strain. It is given as a range over the directions of the crack's front. It leaves out lattice trapping and plastic flow, so a ductile metal's real toughness is far higher. The z axis is the plane's normal, so a slab's upper face is (2 1 0).", "method": "r²SCAN in VASP 6.6.1 (a patched build), on 30 atoms that are 15.4 Å thick, in a cell of 4.59 × 5.62 Å at 66°, with about 12.5 Å of vacuum once they're apart. The learned potential PET-MAD ranked 2 cuts of the plane's own cell, and searched the lowest for other forms, in 34 relaxations from shakes and bursts of heat. It searched 2 doubled cells likewise, for reconstructions and stepped cuts, in 788 more. r²SCAN then relaxed the starts that are listed, and every value and structure here is DFT's. No atom was added or removed, and a reconstruction of a longer period would be missed. Forms in which N or O pairs as in a molecule were left out, where there was any other. Proposed forms in which a layer peels off were left out, since in a metastable crystal they begin another phase. So were clean faces on which the search's heat or hard shakes had put an atom on another element's site, or sunk one metal below another, which takes diffusion. The slab's middle, with 6 of its atoms, was held as in the crystal. The rest was relaxed on 45 k-points, and the energy is on 108 k-points, with Methfessel–Paxton smearing of 0.2 eV and, where its faces differ, a dipole correction. A relaxation had that only if the slab has a gap and its two vacuum levels differ by over 1 eV. The closed cell has the same points in the plane, and its cut was opened by lengthening its third vector, with fewer points along that as it opens, which can move the curve's tail by up to 3% of the work. All values are from plane waves to 600 eV and the PAW datasets Zr_sv_GW and N_GW_new. Stresses were corrected for the basis's Pulay stress. Moments, parallel on each face, were tried on any d elements among the atoms that lose bonds, and then also on any C or N that loses about three or more. A magnetic state is given if it's over 4 meV lower, so where moments are just setting in, a traction can be too high by a few per cent of the peak. PBEsol, RPBE and r²SCAN+rVV10 repeated the key energies, and the traction at r²SCAN's peak, as single points on its structures, strained to their own lattices, but for r²SCAN+rVV10, which is on r²SCAN's. The other functionals had the starting moments of r²SCAN's magnetic states, and tried no others. Bader's charges are from critic2. Neighbours are listed out to 2.80 Å, or to 1.22 times the nearest one's distance if that is more, and gaps are those on the k-mesh. There is no spin–orbit coupling, zero-point motion or temperature.", "known_errors": "The main method missed its check against published measurements, most of them taken from abstracts or at second hand: Griffith's toughness was off by 64% (1.3 MPa√m) at the median of 12 measured planes of metallic crystals, and too low in 9, as plastic flow adds to the real one, and the order was right in 60% of the pairs whose measurements differ by over 30%. The plane of lowest toughness was one that is seen to cleave most readily in 36 of 47 crystals. In a sample of planes, a finer k-mesh or a thicker slab moved the work by under 1%, but by 3% where a face reconstructs deeply. Single points in a second code, our DFT code, on the same structures gave most works within 2%, and all within about 4%. With dispersion a slab still attracts its images: twice the vacuum raised such functionals' works by up to 0.013 J/m², which is 3% of a layered crystal's. A harder search of the wider cells was then added wherever a wider form competes, except in metallic elements, but such a plane may have a still lower one. The traction is that of the cut of the lowest rigid work, and on the learned potential another cut's peak is over 10% lower in 4% of planes.", "doubts": ["Some of these results are doubtful; see the notes after them."], "rigid_work_of_separation_J_per_m2": {"r2SCAN": 5.19, "PBEsol": 5.5, "RPBE": 4.39, "r2SCAN+rVV10": 5.76}, "relaxed_work_of_separation_J_per_m2": {"r2SCAN": 4.55, "PBEsol": 4.72, "RPBE": 3.64, "r2SCAN+rVV10": 5.13}, "relaxed_work_of_separation_in_a_wider_cell_J_per_m2": {"r2SCAN": 4.22, "PBEsol": 4.46, "RPBE": 3.33, "r2SCAN+rVV10": 4.85}, "agreement_on_the_lowest_work": "The methods span 1.52 J/m², or 36% of their mean size.", "peak_traction_GPa": {"r2SCAN": 36.3, "PBEsol": 37.7, "RPBE": 31.5, "r2SCAN+rVV10": 37.9}, "agreement_on_the_traction": "The methods span 6.4 GPa, or 18% of their mean size.", "opening_at_the_peak_r2SCAN_ang": 0.53, "Griffith_toughness_r2SCAN_MPa_sqrt_m": [1.31, 1.35], "stiffness_along_the_normal_r2SCAN_GPa": 488, "cut": {"bonds_broken_in_the_cell": "6 Zr–N of 2.29 Å", "outermost_atoms": "1 Zr + 1 N on both faces", "gap_between_its_atomic_planes_ang": 1.03, "bonds_broken_per_nm2": 25.5, "rigid_work_per_broken_bond_r2SCAN_eV": 1.27}, "perfect_crystal_r2SCAN": {"space_group": "Fm-3m (225)", "conventional_cell_to_which_the_indices_refer": {"a_ang": 4.586}, "atoms": [{"element": "Zr", "neighbours_ang": "6 N at 2.293", "bader_charge_e": 1.97}, {"element": "N", "neighbours_ang": "6 Zr at 2.293", "bader_charge_e": -1.97}]}, "rigid_opening_r2SCAN": {"columns": ["opening_ang", "energy_J_per_m2", "traction_GPa", "largest_moment_muB"], "rows": ["0 | 0.0 | -0.04 | –", "0.15 | 0.169 | 20.7 | –", "0.3 | 0.569 | 31.5 | –", "0.45 | 1.079 | 35.8 | –", "0.53 | 1.368 | 36.3 | –", "0.6 | 1.621 | 36.0 | –", "0.8 | 2.312 | 32.7 | –", "1.05 | 3.051 | 26.3 | –", "1.4 | 3.812 | 17.5 | –", "1.9 | 4.433 | 8.4 | 0.11", "2.6 | 4.817 | 3.56 | 0.13", "3.6 | 5.047 | 1.51 | 0.13", "apart | 5.192 | – | 0.12"]}, "starts_on_the_coarser_mesh_r2SCAN": [{"start": "the rigid cut", "work_J_per_m2": 4.55, "ended": "as the one given"}, {"start": "a shake of the best", "work_J_per_m2": 4.55}, {"start": "the potential's lowest", "cells": 2, "cut": "another, which is stepped", "work_J_per_m2": 4.26}, {"start": "a trial of moments", "cells": 2, "cut": "another, which is stepped", "work_J_per_m2": 4.22, "ended": "as the one given"}], "relaxed_slab_r2SCAN": {"work_function_eV": 2.3, "outermost_atoms_of_either_face": [{"element": "N", "depth_ang": 0.0, "moved_outwards_ang": -0.04, "moved_sideways_ang": 0.1, "neighbours_ang": "1 Zr at 2.155, 1 Zr at 2.260, 2 Zr at 2.296", "bader_charge_e": -1.82}, {"element": "Zr", "depth_ang": 0.12, "moved_outwards_ang": -0.16, "moved_sideways_ang": 0.08, "neighbours_ang": "1 N at 2.072, 1 N at 2.167, 2 N at 2.296", "bader_charge_e": 1.84}, {"element": "N", "depth_ang": 1.0, "moved_outwards_ang": -0.01, "moved_sideways_ang": 0.09, "neighbours_ang": "1 Zr at 2.072, 1 Zr at 2.224, 3 Zr at 2.295", "bader_charge_e": -1.84}, {"element": "Zr", "depth_ang": 1.08, "moved_outwards_ang": -0.09, "moved_sideways_ang": 0.08, "neighbours_ang": "1 N at 2.155, 1 N at 2.180, 2 N at 2.294, 1 N at 2.328", "bader_charge_e": 1.83}, {"element": "Zr", "depth_ang": 1.89, "moved_outwards_ang": 0.12, "moved_sideways_ang": 0.11, "neighbours_ang": "1 N at 2.224, 1 N at 2.260, 2 N at 2.298, 1 N at 2.339, 1 N at 2.417", "bader_charge_e": 1.99}], "structure": {"cell_ang": [[4.586, 0.0, 0.0], [2.293, 5.127, 0.0], [0.0, 0.0, 26.9]], "atoms_ang": ["Zr 0.000 -6.069 6.407", "N -2.293 4.206 6.288", "Zr 0.000 -9.310 7.365", "N -2.293 0.934 7.286", "Zr 0.000 -12.412 8.180", "N -2.293 -2.039 8.275", "Zr 0.000 -15.424 9.365", "N -2.293 -5.152 9.317", "Zr 0.000 -18.428 10.317", "N -2.293 -8.212 10.327", "Zr 0.000 -21.547 11.403", "N -2.293 -11.287 11.403", "Zr 0.000 -24.611 12.403", "N -2.293 -14.357 12.403", "Zr 0.000 -27.688 13.428", "N -2.293 -17.433 13.428", "Zr 0.000 -30.764 14.454", "N -2.293 -20.509 14.454", "Zr 0.000 -33.829 15.454", "N -2.293 -23.579 15.453", "Zr 0.000 -36.948 16.540", "N -2.293 -26.655 16.529", "Zr 0.000 -39.952 17.491", "N -2.293 -29.714 17.540", "Zr 0.000 -42.963 18.677", "N -2.293 -32.827 18.581", "Zr 0.000 -46.066 19.491", "N -2.293 -35.800 19.570", "Zr 0.000 -49.306 20.450", "N -2.293 -39.072 20.568"]}}, "slab_in_the_wider_cell_r2SCAN": {"cell": "4.59 × 10.25 Å", "sort": "a stepped cut, which shares the atoms otherwise between the sides", "work_function_eV": 2.3, "moment_muB_per_cell": 1.23, "outermost_atoms_of_either_face": [{"element": "N", "depth_ang": 0.0, "neighbours_ang": "1 Zr at 2.218, 1 Zr at 2.238, 2 Zr at 2.297", "bader_charge_e": -1.85, "moment_muB": 0.0}, {"element": "Zr", "depth_ang": 0.13, "neighbours_ang": "2 N at 2.091, 2 N at 2.297", "bader_charge_e": 1.95, "moment_muB": 0.0}, {"element": "N", "depth_ang": 0.88, "neighbours_ang": "1 Zr at 2.089, 1 Zr at 2.269, 2 Zr at 2.303, 1 Zr at 2.381", "bader_charge_e": -1.87, "moment_muB": 0.0}, {"element": "Zr", "depth_ang": 1.09, "neighbours_ang": "1 N at 2.176, 2 N at 2.242, 2 N at 2.303", "bader_charge_e": 1.95, "moment_muB": 0.01}, {"element": "N", "depth_ang": 1.89, "neighbours_ang": "1 Zr at 2.093, 1 Zr at 2.236, 2 Zr at 2.293, 1 Zr at 2.330", "bader_charge_e": -1.86, "moment_muB": 0.0}], "structure": {"cell_ang": [[4.586, 0.0, 0.0], [0.0, 10.255, 0.0], [0.0, 0.0, 28.9]], "atoms_ang": ["Zr 0.000 -5.981 6.478", "Zr 2.293 -47.208 21.470", "N -2.293 4.234 6.349", "N 0.000 -36.988 21.679", "N -2.293 -45.253 22.559", "N 0.000 6.223 7.229", "Zr 0.000 -55.548 22.429", "Zr 2.293 -4.066 7.438", "N -2.293 -1.974 8.256", "N 0.000 3.141 8.238", "Zr 0.000 -12.352 8.415", "Zr 2.293 -7.105 8.283", "N -2.293 -5.137 9.332", "N 0.000 -0.056 9.360", "Zr 0.000 -15.331 9.368", "Zr 2.293 -10.331 9.325", "N -2.293 -8.208 10.323", "N 0.000 -3.018 10.388", "Zr 0.000 -18.475 10.182", "Zr 2.293 -13.326 10.392", "N -2.293 -11.250 11.351", "N 0.000 -6.186 11.380", "Zr 0.000 -21.510 11.433", "Zr 2.293 -16.411 11.364", "N -2.293 -14.370 12.419", "N 0.000 -9.196 12.355", "Zr 0.000 -24.597 12.401", "Zr 2.293 -19.468 12.367", "N -2.293 -17.433 13.428", "N 0.000 -12.306 13.428", "Zr 0.000 -27.688 13.428", "Zr 2.293 -22.561 13.428", "N -2.293 -20.510 14.454", "N 0.000 -15.382 14.454", "Zr 0.000 -30.764 14.454", "Zr 2.293 -25.637 14.454", "N -2.293 -23.586 15.479", "N 0.000 -18.459 15.479", "Zr 0.000 -33.841 15.479", "Zr 2.293 -28.713 15.479", "N -2.293 -26.649 16.489", "N 0.000 -21.569 16.553", "Zr 0.000 -36.932 16.507", "Zr 2.293 -31.806 16.541", "N -2.293 -29.769 17.556", "N 0.000 -24.578 17.528", "Zr 0.000 -40.019 17.475", "Zr 2.293 -34.863 17.544", "N -2.293 -32.811 18.585", "N 0.000 -27.747 18.520", "Zr 0.000 -43.054 18.726", "Zr 2.293 -37.948 18.516", "Zr 0.000 -46.197 19.539", "Zr 2.293 -40.943 19.582", "N -2.293 -35.883 19.576", "N 0.000 -30.708 19.548", "Zr 0.000 -49.177 20.493", "Zr 2.293 -44.169 20.625", "N -2.293 -39.045 20.652", "N 0.000 -33.906 20.670"]}}, "notes_on_the_results": {"doubts": ["From either of two starts, a single point for PBEsol's value kept under half the moments of the state that it repeats, so it may be another magnetic state's.", "r²SCAN gave the host's atoms at the faces moments of up to 0.12 μB, though the crystal isn't a magnet. It tends to overstate metals' magnetism."]}, "run_times": ["r²SCAN relaxation of the crystal, in VASP (2 atoms): 193 s on 16 vCPUs (AMD EPYC).", "a search of cuts and their faces on the learned potential PET-MAD (30 atoms): 135 s on 16 vCPUs (AMD EPYC).", "r²SCAN relaxation of a slab, in VASP, 4 runs (30 to 60 atoms): 1,886 to 11,886 s each on 32 vCPUs (AMD EPYC).", "r²SCAN trial of moments, in VASP (30 atoms): 1,766 s on 32 vCPUs (AMD EPYC).", "r²SCAN relaxation of a slab, from a shake, in VASP (30 atoms): 2,669 s on 32 vCPUs (AMD EPYC).", "r²SCAN single point of the closed cell, in VASP (30 atoms): 1,518 s on 32 vCPUs (AMD EPYC).", "r²SCAN single point of a slab, in VASP, 4 runs (30 to 60 atoms): 798 to 12,294 s each on 32 vCPUs (AMD EPYC, Intel Xeon).", "r²SCAN single point of a partly opened cut, in VASP, 11 runs (30 atoms): 988 to 4,150 s each on 32 vCPUs (AMD EPYC, Intel Xeon).", "PBEsol relaxation of the crystal, in VASP (2 atoms): 30 s on 16 vCPUs (AMD EPYC).", "PBEsol single point of the closed cell, in VASP (30 atoms): 515 s on 32 vCPUs (AMD EPYC).", "PBEsol single point of a slab, in VASP, 6 runs (30 to 60 atoms): 442 to 9,036 s each on 32 vCPUs (AMD EPYC, Intel Xeon).", "PBEsol single point of a partly opened cut, in VASP (30 atoms): 565 s on 32 vCPUs (AMD EPYC).", "RPBE relaxation of the crystal, in VASP (2 atoms): 33 s on 16 vCPUs (AMD EPYC).", "RPBE single point of the closed cell, in VASP (30 atoms): 615 s on 32 vCPUs (AMD EPYC).", "RPBE single point of a slab, in VASP, 4 runs (30 to 60 atoms): 746 to 10,741 s each on 32 vCPUs (AMD EPYC, Intel Xeon).", "RPBE single point of a partly opened cut, in VASP (30 atoms): 581 s on 32 vCPUs (AMD EPYC).", "r²SCAN+rVV10 single point of the closed cell, in VASP (30 atoms): 1,011 s on 32 vCPUs (AMD EPYC).", "r²SCAN+rVV10 single point of a slab, in VASP, 4 runs (30 to 60 atoms): 886 to 9,792 s each on 32 vCPUs (AMD EPYC, Intel Xeon).", "r²SCAN+rVV10 single point of a partly opened cut, in VASP (30 atoms): 1,539 s on 32 vCPUs (AMD EPYC).", "a search of faces in a wider cell on the learned potential PET-MAD, 4 runs (60 atoms): 405 to 1,479 s each on 16 vCPUs (AMD EPYC).", "r²SCAN phonons and stiffness of the unstrained crystal, in VASP (32 atoms): 1,596 s on 32 vCPUs (AMD EPYC)."]}